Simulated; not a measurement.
{"step": "Si–H + H in a bond of the channel → bare Si + H₂, in a cell of charge +1", "site": "a dangling bond on Si, backed by two Si and one O", "place": "0.6 Å into the Si from interface 1, the upper (001) face of Si under SiO₂", "stack": "HfO₂/SiO₂ on Si(001)", "series": ["H that takes the H off one passivated site (at H102, a dangling bond on Si, backed by two Si and one O) in a stack of HfO₂/SiO₂ on Si(001), by that H", "the step X–H + H in a bond of the channel → bare X + H₂, in a cell of charge +1 (X is the site's own atom), at the dangling bonds in a stack of HfO₂/SiO₂ on Si(001)", "X–H + H in a bond of the channel → bare X + H₂, in a cell of charge +1 (X is the site's own atom), at the dangling bond that H102 leaves in a stack of HfO₂/SiO₂ on Si(001), and in stacks of the same bonding, by the channel's share of Ge"], "model": "The clean cell has 289 atoms and is 10.9 × 10.9 Å in the plane. It repeats 16 Å of Si, 6 Å of amorphous SiO₂, 10 Å of amorphous HfO₂ and 6 Å of amorphous SiO₂, with no vacuum. The cell is a periodic stack of 16 Å of Si(001), at its own r²SCAN lattice in the plane, and 10 Å of amorphous HfO₂, of about 9.5 g/cm³, with 6 Å of amorphous SiO₂ between them on each side. The channel's two faces have 24 Si–O and 4 Si–H bonds, and 2 Si–Si between their own atoms. The film has just enough oxygen to close every shell. The learned potentials NEP89 and PET-MAD melted the film and cooled it over about 160 ps, with restraints that kept the faces' chosen bonds, the layers and a small dipole, and kept it from crystallising. It was chosen from several such quenches for a clean gap and a weak field in the channel, in r²SCAN. r²SCAN made and undid 24 defects in it, to let it settle, and relaxed its atoms and its period. A real interface has many local structures, and this is only one model.", "method": "Plane-wave PAW DFT in our DFT code, with waves that fade out about a cutoff of 510 eV and end at 561, the one k-point (¼, ¼, ¼) and 0.01 eV of Gaussian smearing. A model of springs sketched routes for this step, with its possible partners and the sides from which they meet. A learned potential followed those, and proposed 3 routes. The meta-GGA r²SCAN took a single point at each one's top, and relaxed the ends of each, with all atoms free in a fixed lattice. It ran a climbing-image nudged elastic band of five inner images on 2 of them, and the one with about the lowest top is given, with a preference for the named bonds and for low ends. The screened hybrid HSE06 then relaxed that route's ends and band again. The values in the double range-separated hybrid HISS are single points on HSE06's structures. A charge's periodic images are removed by this study's own solution of Komsa and Pasquarello's model for layered dielectrics. A band edge is the bulk's in the same functional, lined up by the potential in its layer. Every functional's start, top and end were solved with a search for lower electronic states. This is one step at one site of one model, and another mechanism can be lower. The energies have no vibrations, tunnelling or temperature.", "known_errors": "Against 10 measured activation energies of H₂'s reaction with dangling bonds and of the H's loss, with zero-point terms, HSE06 was 0.35 eV off on average (16% of their size). That missed our marks, but beat predicting no change between like cases. The others' mean misses were: HISS 0.36 eV (17%), r²SCAN 0.39 eV (18%). At the Si and Ge of a channel, its barriers counted from H₂ in the gas were on average 0.33 eV too low (21%), and its energies to free an H atom 0.48 eV too high (18%). Some of the measured barriers count from H₂ dissolved in the oxide, which could move that first error by 0.1 eV (6%) either way. Those are all in Si, SiGe, SiC or SiO₂, and no other material's, passivant's or step's energy was checked. This stack's HSE06 barrier for holes from Si into amorphous SiO₂, as a mean over its interfaces, is 0.61 eV (14%) under the median of 4 laboratories' measurements. This stack's HSE06 barrier for holes from amorphous HfO₂ into amorphous SiO₂, as a mean over its interfaces, is 0.54 eV (53%) under the median of 2 laboratories' measurements. This stack's HSE06 barrier for electrons from the valence edge of Si into amorphous SiO₂, as a mean over its interfaces, is 0.63 eV (15%) under the median of 2 laboratories' measurements. In 162 cases drawn at random, a wider search from another seed found a top over 0.1 eV lower in r²SCAN for 11, by up to 1.05 eV (65% of its barrier). In 124 cases, VASP's r²SCAN barrier on the same structures differed by 0.01 eV on average (0.9%). A site alone was relaxed once from the clean stack's structure, with no search for lower forms. ", "notes": ["In r²SCAN another route's start, with the reactants placed otherwise, lies 0.30 eV under this one's, so the barrier from there is that much higher."], "conventions": "The reaction energy is the end's less the start's. Each is this route's own local minimum, with the reactants or the products side by side, and their lowest form can lie well under it. Atoms keep their numbers in the clean stack, but for added ones and the site's own H, which follow those, and z runs across the layers. Each near atom is given in one periodic image, so a bond may cross the cell's edge. An IAO charge is an atom's charge in our DFT code's intrinsic atomic orbitals. This thin cell's gap is wider than the bulk's, so it can hold a carrier on atoms that it would leave in a thick layer.", "bonds_in_HSE06": {"broken": ["Si81–H291", "Si91–H290", "Si91–H291"], "formed": ["Si81–Si91", "H290–H291"]}, "barrier_eV": {"HSE06": 0.91, "HISS": 1.06, "r²SCAN": 0.89}, "reverse_barrier_eV": {"HSE06": 0.72, "HISS": 0.78, "r²SCAN": 0.71}, "reaction_energy_eV": {"HSE06": 0.19, "HISS": 0.28, "r²SCAN": 0.18}, "eV over the neutral dangling bond alone, H₂ in the gas and a hole at the valence edge of Si": {"start": {"HSE06": -0.51, "HISS": -0.74, "r²SCAN": -0.27}, "top": {"HSE06": 0.4, "HISS": 0.32, "r²SCAN": 0.62}, "end": {"HSE06": -0.32, "HISS": -0.46, "r²SCAN": -0.09}}, "agreement_of_the_functionals": {"spread_of_the_barrier": "0.17 eV, or 19% of HSE06's barrier", "all_give_the_reaction_energy_one_sign": true}, "paths": {"HSE06": {"distance_along_it_angstrom": [0.0, 0.25, 1.41, 2.43, 3.22, 3.88, 4.74], "uncorrected_energy_eV": [0.0, 0.01, 0.07, 0.92, 0.27, 0.22, 0.2], "lengths_angstrom": {"Si81–Si91": [2.95, 2.98, 2.98, 2.4, 2.29, 2.29, 2.29], "Si81–H291": [1.56, 1.56, 1.56, 1.98, 2.73, 2.97, 3.06], "Si90–H291": [3.37, 3.35, 2.81, 2.81, 3.28, 3.62, 3.55], "Si91–H290": [1.47, 1.47, 1.47, 1.59, 2.02, 2.38, 2.94], "Si91–H291": [1.61, 1.62, 1.58, 1.59, 1.93, 2.26, 2.72], "H290–H291": [2.3, 2.29, 2.04, 1.14, 0.78, 0.76, 0.75]}}, "r²SCAN": {"distance_along_it_angstrom": [0.0, 0.82, 1.57, 2.31, 3.22, 4.22, 4.72], "uncorrected_energy_eV": [0.0, 0.06, 0.14, 0.89, 0.29, 0.21, 0.19], "lengths_angstrom": {"Si81–Si91": [2.97, 3.05, 2.78, 2.39, 2.29, 2.29, 2.29], "Si81–H291": [1.56, 1.56, 1.57, 2.0, 2.8, 3.07, 3.18], "Si90–H291": [3.35, 2.98, 2.61, 2.83, 3.4, 3.58, 3.55], "Si91–H290": [1.47, 1.47, 1.47, 1.59, 2.15, 2.86, 3.08], "Si91–H291": [1.61, 1.58, 1.62, 1.6, 2.02, 2.58, 2.92], "H290–H291": [2.29, 2.09, 1.9, 1.14, 0.77, 0.75, 0.75]}}}, "hydrogen's_vibrations_in_r²SCAN": {"moving_atoms_with_all_others_held": ["H290", "H291"], "harmonic_modes_per_cm": {"start": [508, 690, 819, 979, 2069, 2249], "top": ["1122i", 498, 671, 944, 1753, 1817], "end": [166, 193, 272, 302, 410, 4356]}, "zero_point_energy_to_add_eV": {"barrier": {"H": -0.101, "D": -0.072}, "reverse_barrier": {"H": -0.001, "D": -0.001}, "reaction_energy": {"H": -0.1, "D": -0.071}}}, "rates": {"about": "Estimates as (kT/h) exp(−barrier/kT), with any zero-point term above, and with no entropy or tunnelling. They are for atoms that already lie as at that end, so the supply of a reactant isn't in them. A barrier under 0.15 eV has none, nor has a path with no top between its ends, or an end that is held or that lies over a dip. The isotope ratio is from the harmonic partition functions of the modes above. An error of 0.1 eV is a factor of 18 at 125 °C, and of 6 at 400 °C.", "forward at 125 °C": {"log10_per_second": {"HSE06": 2.7, "HISS": 0.8, "r²SCAN": 2.9}, "spread_in_decades": 2.1, "rate_over_that_with_D_for_every_moving_H": 2.5}, "forward at 400 °C": {"log10_per_second": {"HSE06": 7.1, "HISS": 6.0, "r²SCAN": 7.2}, "spread_in_decades": 1.2, "rate_over_that_with_D_for_every_moving_H": 1.8}, "reverse at 125 °C": {"log10_per_second": {"HSE06": 3.8, "HISS": 3.1, "r²SCAN": 3.9}, "spread_in_decades": 0.8, "rate_over_that_with_D_for_every_moving_H": 2.2}, "reverse at 400 °C": {"log10_per_second": {"HSE06": 7.8, "HISS": 7.3, "r²SCAN": 7.8}, "spread_in_decades": 0.5, "rate_over_that_with_D_for_every_moving_H": 2.1}}, "electrons_in_HSE06": {"gap of Si, eV": 1.13, "start": {"iao_charges": {"H290": -0.08, "H291": -0.13, "Si91": 0.91, "Si81": 0.11, "Si90": 1.09}}, "top": {"iao_charges": {"H290": 0.0, "H291": 0.14, "Si91": 0.77, "Si81": -0.14, "Si90": 1.08}}, "end": {"iao_charges": {"H290": 0.04, "H291": -0.02, "Si91": 0.85, "Si81": -0.16, "Si90": 1.1}, "localised orbitals over the valence edge of Si": [{"eV": 0.86, "spin": "both", "filling": 0.0, "largest_shares": {"Si91": 0.31, "Si88": 0.05, "Si80": 0.05}}]}}, "ends_in_HSE06": {"start": [{"atom": "H290", "bonds_angstrom": {"Si91": 1.467}}, {"atom": "H291", "bonds_angstrom": {"Si81": 1.565, "Si91": 1.607}, "bond_angles_degrees": [137.2]}, {"atom": "Si91", "bonds_angstrom": {"H290": 1.467, "H291": 1.607, "O97": 1.613, "Si88": 2.318}, "bond_angles_degrees": [84.0, 97.0, 102.4, 116.2, 116.7, 125.5]}, {"atom": "Si81", "bonds_angstrom": {"H291": 1.565, "Si73": 2.316, "Si76": 2.325, "Si90": 2.326}, "bond_angles_degrees": [93.3, 94.1, 104.5, 117.9, 118.9, 125.9]}, {"atom": "Si90", "bonds_angstrom": {"O101": 1.611, "O98": 1.622, "Si81": 2.326, "Si82": 2.347}, "bond_angles_degrees": [104.5, 105.6, 106.1, 108.2, 110.7, 121.6]}], "end": [{"atom": "H290", "bonds_angstrom": {"H291": 0.748}}, {"atom": "H291", "bonds_angstrom": {"H290": 0.748}}, {"atom": "Si91", "bonds_angstrom": {"O97": 1.606, "Si81": 2.286, "Si88": 2.288}, "bond_angles_degrees": [114.5, 114.6, 123.5]}, {"atom": "Si81", "bonds_angstrom": {"Si91": 2.286, "Si90": 2.32, "Si76": 2.338, "Si73": 2.359}, "bond_angles_degrees": [91.5, 102.2, 111.3, 112.2, 116.8, 119.8]}, {"atom": "Si90", "bonds_angstrom": {"O101": 1.614, "O98": 1.623, "Si81": 2.32, "Si82": 2.336}, "bond_angles_degrees": [105.6, 105.7, 107.1, 108.9, 110.1, 119.1]}]}, "near_atoms_in_HSE06_angstrom": {"start": {"H291": [-0.79, -0.03, -1.44], "H290": [-0.34, 0.62, 0.73], "Si91": [-1.54, 0.37, -0.07], "Si81": [0.31, -1.06, -1.88], "O101": [1.59, -1.59, 1.02], "O97": [-2.37, -0.96, 0.27], "Si90": [1.24, -2.47, -0.28], "O272": [-0.34, -0.97, 2.72], "Si119": [1.18, -1.58, 2.59], "Si76": [1.67, 0.56, -2.84], "O129": [-2.21, 0.95, 2.46], "Si88": [-2.61, 1.93, -1.41], "O98": [0.16, -3.57, 0.21], "Si217": [-1.8, -0.45, 3.26], "Si84": [2.9, 1.95, -1.33], "Si73": [-1.22, -2.39, -3.01], "O106": [3.71, 0.44, 1.34], "O103": [1.12, 3.67, 1.3], "Si94": [-3.55, -2.05, -0.2], "Si92": [1.91, 3.8, -0.16], "Si75": [-1.13, 3.18, -2.78], "O205": [-1.04, 3.26, 2.81], "Si175": [-2.48, 2.54, 2.8], "Si67": [0.22, 1.83, -4.18], "O120": [1.26, -3.08, 3.15], "Si80": [-3.9, 0.47, -2.78], "Si89": [-0.82, -4.8, -0.22], "Si275": [-0.08, 4.38, 2.16], "Si82": [2.9, -3.65, -1.45], "Si70": [-2.56, -0.89, -4.19]}, "top, those over 0.1 Å from the start": {"H291": [0.0, 0.0, 0.0], "H290": [-0.56, 0.74, 0.66], "Si91": [-1.51, 0.15, -0.47], "Si81": [0.22, -0.96, -1.72], "Si88": [-2.57, 1.91, -1.53]}, "end, those over 0.1 Å from the start": {"H291": [0.65, 0.85, 0.73], "H290": [0.35, 1.38, 1.17], "Si91": [-1.54, 0.05, -0.65], "Si81": [0.22, -0.97, -1.69], "O101": [1.68, -1.67, 1.02], "O97": [-2.51, -0.95, 0.15], "Si94": [-3.65, -2.12, -0.23]}}, "other_routes_in_r²SCAN": ["Its top lies 0.05 eV over the given one's."], "run_times": ["r²SCAN relaxation in our DFT code (289 atoms): 156 s on 16 vCPUs (AMD EPYC).", "r²SCAN single point with a search for lower states in our DFT code, 5 runs (288 to 290 atoms): 170 to 373 s each on 32 vCPUs (AMD EPYC).", "sketches of the reaction's routes from a model of springs: 3 s on 2 vCPUs (AMD EPYC).", "searches for saddles and their ends with a learned potential, and not DFT (290 atoms): 35 s on one shared H100.", "r²SCAN single point in our DFT code, 3 runs (290 atoms): 63 to 102 s each on 16 vCPUs (AMD EPYC).", "r²SCAN relaxation of a reaction's end in our DFT code, 7 runs (288 to 290 atoms): 147 to 282 s each on 16 vCPUs (AMD EPYC).", "r²SCAN elastic band in our DFT code, 2 runs (290 atoms): 782 to 806 s each on 32 vCPUs (AMD EPYC).", "HSE06 relaxation in our DFT code (289 atoms): 481 s on 32 vCPUs (AMD EPYC).", "HSE06 single point with a search for lower states in our DFT code (289 atoms): 74 s on one H100.", "HSE06 relaxation of a reaction's end in our DFT code, 3 runs (288 to 290 atoms): 279 to 854 s each on 32 vCPUs (AMD EPYC).", "HSE06 elastic band in our DFT code (290 atoms): 174 s on one H200.", "HSE06 single point with a search for lower states in our DFT code, 4 runs (288 to 290 atoms): 57 to 75 s each on one H200.", "HISS single point with a search for lower states in our DFT code, 5 runs (288 to 290 atoms): 88 to 103 s each on one H200.", "r²SCAN displacements of hydrogen in our DFT code, 3 runs (290 atoms): 434 to 584 s each on 16 vCPUs (AMD EPYC)."]}